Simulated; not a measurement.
{"formula": "FeF2", "space_group": "P4_2/mnm", "property": "dielectric response", "method": {"name": "r²SCAN+U (U = 2.5 eV on Fe) finite displacements for the vibrations and the Born charges, by forces and Berry phases, and HSE06 perturbation theory for the electronic permittivity, at 0 K, in its magnetic order", "program": "dft", "known_error": "In our tests of this method on magnetic insulators in which HSE06 gave a value, most of them with a U, the electronic permittivity was typically 5% from the measured one (12 crystals, whose mean errors reached 10%), and the static one typically 7% (15, many measured at room temperature, whose mean errors reached 21%)."}, "notes": ["Perturbation theory here doesn't take r²SCAN with spin, so the electronic permittivity is HSE06's, on the same structure.", "The indices and the reflectance, at normal incidence, hold well below the gap and above the vibrations, and the polarisability is by Clausius and Mossotti's relation. A single permittivity is a mean over directions, and the single index and the reflectance follow from the mean electronic permittivity. The principal indices are listed lowest first, and the birefringence is their spread.", "Tensors have x along a and y in the plane of a and b, and a Born tensor is that of the atom at its site's listed position, with a row for each direction of the field.", "The listed frequencies are harmonic, at Γ and transverse, with each degenerate set given once. Stability away from Γ wasn't calculated.", "The remaining notes are on the crystal's structure and ground state.", "In our tests on five chlorides and bromides, the gap in r²SCAN with a U was up to 1.5 eV too narrow. We have tested no fluoride, whose gap may be several eV too narrow.", "r²SCAN+U can choose the wrong magnetic order, or give one to a crystal that really has none."], "caution": "The crystal's structure or ground state is in some doubt; see the notes after the results.", "values": {"static_permittivity": 6.64, "electronic_permittivity": 2.39, "ionic_permittivity": 4.25, "refractive_index": 1.55, "principal_refractive_indices": [1.545, 1.545, 1.551], "birefringence": 0.006, "reflectance_below_the_gap": 0.046, "electronic_polarisability_Å3_per_formula_unit": 2.78, "static_permittivity_tensor": [[7.04, 0, 0], [0, 7.04, 0], [0, 0, 5.86]], "electronic_permittivity_tensor": [[2.39, 0, 0], [0, 2.39, 0], [0, 0, 2.41]], "born_charges_e": [{"site": "Fe", "mean": 2.29, "tensor": [[2.27, 0.34, 0], [0.34, 2.27, 0], [0, 0, 2.34]]}, {"site": "F", "mean": -1.15, "tensor": [[-1.14, -0.43, 0], [-0.43, -1.14, 0], [0, 0, -1.17]]}], "infrared_active_frequencies_cm-1": [167, 266, 307, 415], "permittivity_that_each_adds": [2.15, 0.0, 1.15, 0.95], "other_optical_frequencies_cm-1": [65, 136, 214, 260, 355, 355, 503], "highest_polar_longitudinal_frequency_cm-1": 540}, "measured": ["The measured highest Raman-active phonon that isn't an LO mode is 496 cm⁻¹, at room temperature, by Raman scattering, on a single crystal (Porto et al., Physical Review, 1967).", "A measured frequency includes anharmonicity, which a harmonic one leaves out, and a mode that the measurement doesn't see can lie higher.", "Measured: highest zone-centre phonon 494 cm⁻¹ (Raman).", "Measured: refractive index 1.514 (tetragonal, single crystal, at 589 nm, in the basal plane, 298 K).", "Measured: refractive index 1.514 (at 589 nm, middle principal value).", "Measured: refractive index 1.524 (tetragonal, single crystal, at 589 nm, along c, 298 K)."], "structure": {"cell": {"a": 4.705, "c": 3.322}, "sites": [["Fe", "2a", 0, 0, 0], ["F", "4f", 0.3006, 0.3006, 0]], "relaxed_in": "r²SCAN+U (U = 2.5 eV on Fe)", "starting_structure": "a measured one from the Crystallography Open Database"}, "ground_state": {"method": "r²SCAN+U", "program": "dft", "energy_above_hull_meV_per_atom": 0, "magnetic_order": "antiferromagnetic"}, "notes_on_the_results": {"notes": ["Of the 4.25 that the ions add to the mean permittivity, 2.15 comes from the vibration at 167 cm⁻¹ (kinetic energy 75% F and 25% Fe), 1.15 from that at 307 cm⁻¹ (60% F and 40% Fe) and 0.95 from that at 415 cm⁻¹ (78% F and 22% Fe). The polar vibrations' mean frequency, weighted by what each adds and taken over inverse squares, is 211 cm⁻¹.", "The lowest optical vibration's kinetic energy is 100% F, and the highest one's 100% F.", "The structure's symmetry forbids piezoelectricity.", "For comparison, the crystal was relaxed again and calculated wholly in PBEsol, with a U of 3.5 eV on Fe. Its volume there is 0.4% smaller. That gives a mean electronic permittivity of 2.68 and a static one of 7.33, with the lowest vibration at 66 cm⁻¹. That relaxation, and any run in PBEsol with phonons or Berry phases, count in this record's times, but not in its values.", "The remaining notes are on the crystal's structure and ground state.", "Only estimates put some other structures of this formula higher, so one may still be lower. They rest partly on a stored DFT result in the DFT code's r²SCAN+U+rVV10, shifted by a fit to the scale of the DFT code's r²SCAN+U, and partly on a structure that a learned potential relaxed, and DFT didn't."]}, "run_times": {"this_property": ["r²SCAN+U finite-difference Γ-point phonons with their ground state (6 atoms, 175 k-points, spin-polarised): 54 s on 16 vCPUs (Intel Xeon).", "r²SCAN+U single point with Berry-phase polarisation, 6 runs (6 atoms, 175 k-points, spin-polarised): 15 to 59 s each on 4 vCPUs (AMD EPYC), summing to 2.6 min.", "HSE06 single point (6 atoms, 45 k-points, spin-polarised): 19 s on 16 vCPUs (AMD EPYC).", "HSE06 DFPT permittivity and Born charges with their ground state (6 atoms, 45 k-points, 96-point k-mesh for the field's response in a reduced basis, 36-point k-mesh for the exact exchange in that response, spin-polarised): 8.1 min on 16 vCPUs (Intel Xeon).", "PBEsol+U single point, 5 runs (6 atoms, spin-polarised): from 3 s (175 k-points) to 6 s (504 k-points) on 4 vCPUs (AMD EPYC), summing to 20 s.", "PBEsol+U search for the lowest filling of the orbitals, 2 runs (6 atoms, 45 k-points, spin-polarised, light settings): 2 to 4 s each on 4 vCPUs (AMD EPYC).", "PBEsol+U relaxation (6 atoms, 175 k-points, spin-polarised, 5 steps): 6 s on 4 vCPUs (AMD EPYC).", "PBEsol+U single point with band energies, 2 runs (6 atoms, 504 k-points, spin-polarised): 8 s (bands at 142 k-points) and 11 s (bands at 12 k-points) on 4 vCPUs (AMD EPYC).", "PBEsol+U DFPT Γ-point phonons, permittivity and Born charges with their ground state (6 atoms, 200 k-points, 800-point k-mesh for the field's response in a reduced basis, spin-polarised): 72 s on 16 vCPUs (AMD EPYC).", "Together these used 3.0 vCPU-hours."]}}